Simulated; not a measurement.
{"formula": "La5CoGa2", "space_group": "Pbam", "property": "plasma frequency and Fermi velocity", "method": {"name": "r²SCAN", "program": "The DFT code and BoltzTraP2 26.3.1", "known_error": "In our tests on 28 metals, its plasma frequencies missed the measured ones by 13% in the median and were mostly too high, most of all in the magnets Fe and FeSn, at 1.7 and 2.6 times the measured."}, "notes": ["BoltzTraP2 interpolated the bands from 1380 irreducible k-points. The sums over the Fermi surface are at 300 K, without spin–orbit coupling. The plasma frequency is Drude's, unscreened. All electrons are taken to have one mean free path λ, which isn't calculated. Correlations that make electrons heavier are left out.", "The remaining notes are on the crystal's structure and ground state.", "r²SCAN puts the magnetic metals Cr, Fe and Co too low in energy beside many of their compounds, so one that has been made can seem unstable, most of all where that element is among its competing phases."], "values": {"plasma_frequency_eV": 1.93, "rms_fermi_velocity_1e5_m_per_s": 2.3, "resistivity_times_mean_free_path_1e-16_ohm_m2": 32.8, "lowest_plasma_frequency_eV": 1.64, "highest_plasma_frequency_eV": 2.07, "resistivity_times_mean_free_path_along_best_axis_1e-16_ohm_m2": 30.0, "resistivity_times_mean_free_path_along_worst_axis_1e-16_ohm_m2": 40.1}, "structure": {"cell": {"a": 8.171, "b": 11.788, "c": 4.807}, "sites": [["La", "2a", 0, 0, 0], ["La", "4g", 0.1322, 0.3055, 0], ["La", "4h", 0.1853, 0.5761, 0.5], ["Co", "2c", 0, 0.5, 0], ["Ga", "4h", 0.078, 0.8366, 0.5]], "relaxed_in": "r²SCAN", "starting_structure": "a calculated one from the Alexandria database"}, "ground_state": {"method": "r²SCAN", "program": "dft", "energy_above_hull_meV_per_atom": 25, "magnetic_order": "none"}, "notes_on_the_results": {"notes": ["The plasma frequency is 2.07 eV along c, 2.05 along b and 1.64 along a, with a root mean square of 1.93. On their own k-mesh, these sums have 0.78 states per eV and atom at the Fermi level.", "The resistivity times λ is 30.0 × 10⁻¹⁶ Ω m² along c, 30.2 along b and 40.1 along a, with a harmonic mean of 32.8."]}, "run_times": {"this_property": ["r²SCAN single point with band energies, 10 runs (16 atoms, 96 k-points): from 21 s (bands at 40 k-points) to 1.7 min (bands at 690 k-points) on 16 vCPUs (AMD EPYC), summing to 10 min.", "BoltzTraP2, band interpolation and Boltzmann transport, 5 runs (16 atoms, 11 bands): from 2 s (96 irreducible k-points) to 15 s (1,380 irreducible k-points) on 4 vCPUs (Intel Xeon), summing to 29 s.", "Together these used 2.8 vCPU-hours."]}}